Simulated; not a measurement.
{"formula": "Ca2HfIr4Ge3", "space_group": "P-4m2", "property": "Mössbauer parameters", "of": {"nucleus": "193Ir"}, "method": {"name": "r²SCAN", "program": "dft", "known_error": "These runs use's own PAW data, which differ from the ground state's."}, "notes": ["Spin–orbit coupling is left out, which can move the gradients at and beside Hf and Ir. In our tests it moved some heavy elements' by next to nothing, and Bi's in Bi₂Se₃ by over half.", "Where the asymmetry is near 1, the signs and Vzz's axis say little."], "values": {"sites": {"Ir1": {"isomer_shift_mm_per_s": -0.38, "quadrupole_splitting_mm_per_s": 2.96, "Vzz_1e21_V_per_m2": 19.2, "asymmetry": 0, "Vzz_axis": "along c"}, "Ir2": {"isomer_shift_mm_per_s": -0.4, "quadrupole_splitting_mm_per_s": 2.35, "Vzz_1e21_V_per_m2": 15.3, "asymmetry": 0, "Vzz_axis": "along c"}, "Ir3": {"isomer_shift_mm_per_s": 1.35, "quadrupole_splitting_mm_per_s": 4.79, "Vzz_1e21_V_per_m2": 27.8, "asymmetry": 0.87, "Vzz_axis": "at right angles to c"}}, "mean_isomer_shift_mm_per_s": 0.48}, "structure": {"cell": {"a": 4.149, "c": 10.852}, "sites": [["Ca", "2g", 0, 0.5, 0.2686], ["Hf", "1a", 0, 0, 0], ["Ir", "1c", 0.5, 0.5, 0.5], ["Ir", "1d", 0, 0, 0.5], ["Ir", "2g", 0, 0.5, 0.855], ["Ge", "1b", 0.5, 0.5, 0], ["Ge", "2g", 0, 0.5, 0.6242]], "relaxed_in": "r²SCAN", "starting_structure": "a calculated one from the Alexandria database"}, "ground_state": {"method": "r²SCAN", "program": "dft", "energy_above_hull_meV_per_atom": 22, "magnetic_order": "none"}, "notes_on_the_results": {"notes": ["The parameters are for atoms at rest. Velocities are for the γ ray of 73 keV. The splitting has the sign of eQVzz, for the ground level's tabulated quadrupole moment Q of +751 mb (Stone, IAEA, INDC(NDS)-0833, 2021). A site's number counts its element's sites in the structure's order.", "By Löwdin's projections in the DFT code, Ir1's d orbitals hold 8.13 electrons, and dxy + dx²−y² − (dxz + dyz)/2 − dz² is −0.22, with z along the axis of Vzz; Ir2's d orbitals hold 8.12 electrons, and dxy + dx²−y² − (dxz + dyz)/2 − dz² is −0.20, with z along the axis of Vzz; Ir3's d orbitals hold 8.14 electrons, and dxy + dx²−y² − (dxz + dyz)/2 − dz² is −0.06, with z along the axis of Vzz. These counts move charge from anions to cations, so they compare only between sites with like neighbours, and to about 0.03 electron. A positive imbalance makes Vzz more positive, but uneven p orbitals, which aren't counted, often outweigh it.", "The isomer shift is against Ir metal, from the density at the nucleus by a straight line that is fitted to the measured shifts of 7 sites. So few sites make the known error itself unsure, and five of them are complex ions, which we calculated in salts of our own choice."]}, "run_times": {"this_property": ["r²SCAN single point with electric field gradients (10 atoms, 2,250 k-points): 82 s on 4 vCPUs (Intel Xeon).", "r²SCAN single point with electric field gradients on a coarser k-mesh as a check (10 atoms, 968 k-points): 88 s on 4 vCPUs (Intel Xeon).", "r²SCAN single point (10 atoms, 486 k-points): 46 s on 4 vCPUs (AMD EPYC).", "Together these used 14 vCPU-minutes."]}}